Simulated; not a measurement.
{"material": "P2₁/m Ta₂Se₃(10-1) on P6₃/mmc AuSn(10-11)", "family": "joints between two conductors", "design": {"substrate": "AuSn", "film": "Ta2Se3", "fit": 1}, "method": "One abrupt interface between two stoichiometric slabs in vacuum, at 0 K, with the film strained to the substrate. Indices are on the axes of each space group's standard setting. Each crystal was relaxed beforehand in r²SCAN+rVV10 in VASP. The learned potential PET-MAD ranked its faces and endings, and with D3 chose the arrangement, and but for magnetic metals and some other magnets set the film's thinning and inner displacements and each slab's far face, which DFT holds as they are. r²SCAN+rVV10 in our DFT code (PAW, 480 eV, dipole correction) relaxed up to 6 Å on each side of the interface, and the same atoms of each slab alone, for up to three pairs of endings. The values are those of the pair with the highest work of separation less the cost of its two cuts, which is the potential's less what the bare slabs gain in DFT.", "check_against_measurements": {"summary": "The works were compared with published values for 30 pairs. The 6 pairs of solid elements, whose values rest on estimated surface energies, were 0.27 J/m² off (root mean square), but the 24 of a metal on a carbide, nitride or boride, mostly measured as liquid drops and then raised by 28% (the median by which the solid metals' calculated surface energies exceed their liquids' measured surface tensions), were 1.3 J/m² too high on average, and their differences hardly beat predicting none (1.15 against 1.26 J/m²). The work functions of 41 faces, nearly all of elements, were 0.31 eV off, and 0.11 eV too low on average. Works between other compounds, and the distance, are unchecked. About a fifth of the library was added after this comparison: most of its magnets, ordered alloys and semimetals, every crystal of over 24 atoms, and those with Pr, Nd or a noble gas.", "properties": {"work of separation": {"bar": "missed, with an error in a change of 1.18 J/m², against a bar of 0.45 and 1.44 for predicting no change", "least_change_taken_as_resolved": "1.45 J/m²"}, "contact potential": {"bar": "missed, with an error in a change of 0.41 eV, against a bar of 0.30 and 0.82 for predicting no change", "least_change_taken_as_resolved": "0.45 eV"}}}, "warnings": ["Nothing tests how far the two crystals would react in time, or whether this interface could be grown. Other faces, endings or oxygen contents can give very different values."], "substrate": {"formula": "AuSn", "space_group": "P6_3/mmc", "lattice_lengths_A": [4.334, 4.334, 5.586], "face": "(10-11)", "cells_in_the_ending": 1, "outer_planes_before_relaxing": "Au, AuSn at 1.4 Å, Sn at 1.8 Å", "on_the_relaxed_bare_face": "each element's outermost atom lies at a depth of 0.0 Å for Au and 0.6 Å for Sn", "bare_work_function_eV": 4.65}, "film": {"formula": "Ta2Se3", "space_group": "P2_1/m", "lattice_lengths_A": [6.552, 3.415, 9.216], "face": "(10-1)", "cells_in_the_ending": 1, "outer_planes_before_relaxing": "Se₂, Se at 0.5 Å, Ta at 0.8 Å, Ta₂ at 1.8 Å", "on_the_relaxed_bare_face": "each element's outermost atom lies at a depth of 0.0 Å for Se and 1.0 Å for Ta", "note": "The lattice lengths are the unstrained crystal's, and the bare levels the strained film's.", "bare_work_function_eV": 4.61}, "fit": "4 cells of Ta₂Se₃(10-1) on 5 of AuSn(10-11), with [010] along [2-1-1-3], in 145.8 Å² and 160 atoms; the film is strained by +4.9% and +2.7% in the plane and −2.5% along its normal", "values": {"work_of_separation_J_per_m2": 0.72, "shortest_distance_across_A": 2.56, "contact_potential_eV": -0.04}, "standard_errors": {}, "definitions": {"work_of_separation_J_per_m2": "The energy to part the interface into two relaxed slabs, with the film still strained.", "shortest_distance_across_A": "The shortest distance between an atom of the substrate and one of the film.", "contact_potential_eV": "The film's work function less the substrate's, on the bare faces that join."}, "search": ["the learned potential PET-MAD, with D3's dispersion, relaxed 32 placings of 2 pairs of endings, and has a work of separation of 0.76 J/m² for this one", "AuSn ends, before relaxing and in one cell of its face, in Au, AuSn at 1.4 Å, Sn at 1.8 Å", "Ta₂Se₃ ends, before relaxing and in one cell of its face, in Se₂, Se at 0.5 Å, Ta at 0.8 Å, Ta₂ at 1.8 Å"], "other_endings": ["in the same DFT with AuSn ending in AuSn, Sn at 0.5 Å, Au at 1.8 Å, which ranks 0.10 J/m² behind: contact potential +0.21 eV and work of separation 0.63 J/m², with a bare work function of 4.40 eV for AuSn and Se–Sn nearest across (its joined cell's furthest atom, of Au, moved 0.98 Å)"], "bonding": "shortest distance across 2.56 Å (Se–Au, the film's atom first); contacts within 1.17 times their covalent radii and 0.7 Å of both atoms' shortest: Se–Au 3.4 per nm² at 2.56–2.75 Å, Ta–Au 1.4 per nm² at 2.96–3.11 Å", "structure": {"cell_A": [[2.167, 6.73, 0.0], [-19.504, 6.73, 0.0], [0.0, 0.0, 35.84]], "symbols": "Sn Au Sn Au Sn Au Sn Au Sn Au Sn Au Sn Au Sn Au Sn Au Sn Au Sn Au Sn Au Sn Au Sn Au Sn Au Sn Au Sn Au Sn Au Sn Au Sn Au Sn Au Sn Au Sn Au Sn Au Sn Au Sn Au Sn Au Sn Au Sn Au Sn Au Sn Au Sn Au Sn Au Sn Au Sn Au Sn Au Sn Au Sn Au Sn Au Sn Au Se Se Se Ta Ta Ta Ta Se Se Se Se Se Se Ta Ta Ta Ta Se Se Se Se Se Se Ta Ta Ta Ta Se Se Se Se Se Se Ta Ta Ta Ta Se Se Se Se Se Se Ta Ta Ta Ta Se Se Se Se Se Se Ta Ta Ta Ta Se Se Se Se Se Se Ta Ta Ta Ta Se Se Se Se Se Se Ta Ta Ta Ta Se Se Se", "substrate_atoms": 80, "positions_from_the_learned_potential_A": [[-13.0, 8.02, 6.88], [-15.16, 9.91, 7.19], [-12.99, 11.54, 7.26], [-15.17, 7.3, 8.6], [-15.17, 9.79, 9.98], [-13.0, 11.63, 10.17], [-17.33, 6.76, 10.38], [-13.0, 9.27, 11.75], [-13.0, 11.81, 13.03], [-13.0, 6.91, 13.32], [-15.17, 8.72, 13.49], [-15.13, 11.23, 14.78], [-13.08, 6.97, 16.15], [-15.15, 8.88, 16.4], [-13.0, 10.62, 16.66], [-15.32, 6.37, 17.59], [-8.67, 8.02, 6.88], [-10.83, 9.91, 7.19], [-10.83, 4.81, 7.26], [-10.84, 7.3, 8.6], [-10.83, 9.79, 9.98], [-10.83, 4.9, 10.17], [-13.0, 6.76, 10.38], [-8.67, 9.27, 11.75], [-10.86, 5.07, 13.05], [-8.65, 6.91, 13.28], [-10.83, 8.7, 13.54], [-10.89, 11.17, 14.79], [-8.75, 7.12, 16.12], [-10.89, 8.83, 16.55], [-10.91, 3.93, 16.63], [-11.09, 6.36, 17.86], [-4.33, 8.02, 6.88], [-8.66, 3.18, 7.19], [-6.49, 4.81, 7.26], [-6.5, 7.3, 8.6], [-8.67, 3.06, 9.98], [-6.5, 4.9, 10.17], [-8.67, 6.76, 10.38], [-6.5, 2.54, 11.75], [-6.46, 5.08, 13.08], [-4.3, 6.95, 13.34], [-6.49, 8.75, 13.49], [-8.7, 4.56, 14.82], [-4.22, 7.16, 16.17], [-6.53, 8.94, 16.3], [-6.53, 3.92, 16.72], [-6.5, 6.46, 17.48], [-17.33, 8.02, 6.88], [0.01, 3.18, 7.19], [-17.33, 11.54, 7.26], [0.0, 0.57, 8.6], [0.0, 3.06, 9.98], [-17.34, 11.63, 10.17], [0.0, 6.76, 10.38], [-17.34, 9.27, 11.75], [-17.35, 11.79, 13.06], [-17.37, 6.9, 13.24], [-0.0, 2.07, 13.53], [-0.03, 4.6, 14.84], [-17.4, 7.17, 16.0], [-0.0, 2.28, 16.44], [-17.28, 10.69, 16.56], [-17.32, 13.16, 17.53], [-2.16, 1.29, 6.88], [-4.33, 3.18, 7.19], [-2.16, 4.81, 7.26], [-2.17, 7.3, 8.6], [-4.33, 3.06, 9.98], [-2.17, 4.9, 10.17], [-4.33, 6.76, 10.38], [-2.17, 2.54, 11.75], [-2.17, 5.1, 13.05], [0.0, 6.94, 13.25], [-4.33, 2.09, 13.57], [-4.28, 4.58, 14.9], [-0.0, 7.24, 16.02], [-4.31, 2.25, 16.53], [-2.14, 4.09, 16.73], [-1.89, 6.48, 17.87], [-16.64, 10.22, 28.83], [0.21, 6.32, 28.96], [-3.31, 5.67, 28.6], [-4.52, 7.93, 28.08], [-17.44, 12.35, 27.34], [-0.91, 4.82, 27.2], [-4.11, 5.93, 26.09], [-5.39, 8.2, 25.76], [0.94, 4.14, 25.6], [-1.6, 6.94, 25.51], [-4.18, 5.96, 23.18], [-16.47, 12.17, 22.79], [-0.4, 4.69, 22.8], [-1.66, 6.95, 22.6], [-4.83, 8.38, 21.53], [-17.72, 10.47, 21.27], [-1.38, 5.09, 20.47], [-2.64, 7.39, 20.25], [-6.02, 6.61, 20.01], [1.12, 6.1, 19.9], [-6.89, 6.86, 28.83], [-9.54, 9.68, 28.96], [-13.07, 9.04, 28.6], [-14.27, 11.29, 28.08], [-7.69, 8.99, 27.34], [-10.66, 8.18, 27.2], [-13.86, 9.29, 26.09], [-15.14, 11.57, 25.76], [-8.82, 7.5, 25.6], [-11.36, 10.3, 25.51], [-13.9, 9.32, 23.25], [-6.72, 8.8, 23.19], [-10.18, 8.14, 22.87], [-11.45, 10.4, 22.54], [-14.59, 11.14, 21.48], [-7.92, 7.67, 21.31], [-11.05, 8.36, 20.52], [-12.23, 10.66, 20.06], [-15.85, 10.06, 19.54], [-8.73, 9.52, 19.69], [-17.72, 6.86, 28.83], [-0.87, 2.95, 28.96], [-4.4, 2.31, 28.6], [-5.6, 4.56, 28.08], [-18.53, 8.99, 27.34], [-1.99, 1.46, 27.2], [-5.19, 2.56, 26.09], [-6.47, 4.84, 25.76], [-0.15, 0.77, 25.6], [-2.69, 3.58, 25.51], [-5.22, 2.57, 23.29], [-17.54, 8.76, 23.13], [-1.48, 1.38, 22.85], [-2.77, 3.66, 22.56], [-5.96, 4.39, 21.55], [-18.74, 7.62, 21.24], [-2.43, 1.65, 20.53], [-3.67, 3.9, 20.11], [-7.21, 3.33, 19.62], [-0.08, 2.77, 19.65], [-7.97, 3.49, 28.83], [-10.62, 6.32, 28.96], [-14.15, 5.67, 28.6], [-15.35, 7.93, 28.08], [-8.78, 5.62, 27.34], [-11.74, 4.82, 27.2], [-14.94, 5.93, 26.09], [-16.22, 8.2, 25.76], [-9.9, 4.14, 25.6], [-12.44, 6.94, 25.51], [-15.01, 5.97, 23.15], [-7.83, 5.46, 22.85], [-11.26, 4.72, 22.85], [-12.51, 6.99, 22.58], [-15.64, 8.38, 21.48], [-9.07, 3.76, 21.32], [-12.13, 5.14, 20.51], [-13.42, 7.38, 20.15], [-16.8, 6.61, 19.92], [-9.62, 6.09, 19.94]], "relaxed_positions_A": [[-13.0, 8.02, 6.88], [-15.16, 9.91, 7.19], [-12.99, 11.54, 7.26], [-15.17, 7.3, 8.6], [-15.17, 9.79, 9.98], [-13.0, 11.63, 10.17], [-17.33, 6.76, 10.38], [-13.0, 9.27, 11.75], [-13.0, 11.81, 13.05], [-12.99, 6.92, 13.38], [-15.15, 8.73, 13.49], [-15.1, 11.23, 14.8], [-13.08, 6.96, 16.22], [-15.12, 8.87, 16.4], [-12.96, 10.59, 16.71], [-15.33, 6.35, 17.64], [-8.67, 8.02, 6.88], [-10.83, 9.91, 7.19], [-10.83, 4.81, 7.26], [-10.84, 7.3, 8.6], [-10.83, 9.79, 9.98], [-10.83, 4.9, 10.17], [-13.0, 6.76, 10.38], [-8.67, 9.27, 11.75], [-10.88, 5.05, 13.09], [-8.64, 6.9, 13.3], [-10.81, 8.69, 13.57], [-10.9, 11.15, 14.82], [-8.72, 7.1, 16.15], [-10.84, 8.84, 16.58], [-10.87, 3.94, 16.67], [-11.06, 6.37, 17.87], [-4.33, 8.02, 6.88], [-8.66, 3.18, 7.19], [-6.49, 4.81, 7.26], [-6.5, 7.3, 8.6], [-8.67, 3.06, 9.98], [-6.5, 4.9, 10.17], [-8.67, 6.76, 10.38], [-6.5, 2.54, 11.75], [-6.48, 5.06, 13.1], [-4.33, 6.95, 13.34], [-6.48, 8.75, 13.52], [-8.7, 4.54, 14.85], [-4.2, 7.16, 16.18], [-6.5, 8.92, 16.36], [-6.49, 3.89, 16.7], [-6.47, 6.42, 17.5], [-17.33, 8.02, 6.88], [0.01, 3.18, 7.19], [-17.33, 11.54, 7.26], [0.0, 0.57, 8.6], [0.0, 3.06, 9.98], [-17.34, 11.63, 10.17], [0.0, 6.76, 10.38], [-17.34, 9.27, 11.75], [-17.37, 11.78, 13.1], [-17.38, 6.9, 13.27], [0.02, 2.05, 13.55], [-0.05, 4.57, 14.85], [-17.4, 7.16, 16.04], [0.02, 2.25, 16.47], [-17.26, 10.67, 16.54], [-17.3, 13.12, 17.59], [-2.16, 1.29, 6.88], [-4.33, 3.18, 7.19], [-2.16, 4.81, 7.26], [-2.17, 7.3, 8.6], [-4.33, 3.06, 9.98], [-2.17, 4.9, 10.17], [-4.33, 6.76, 10.38], [-2.17, 2.54, 11.75], [-2.18, 5.11, 13.06], [0.0, 6.95, 13.29], [-4.33, 2.06, 13.58], [-4.24, 4.58, 14.91], [0.01, 7.16, 16.1], [-4.26, 2.21, 16.48], [-2.11, 4.03, 16.79], [-1.93, 6.43, 17.9], [-16.58, 10.21, 28.88], [0.27, 6.31, 29.01], [-3.26, 5.67, 28.65], [-4.46, 7.92, 28.13], [-17.39, 12.35, 27.39], [-0.85, 4.81, 27.25], [-4.05, 5.92, 26.14], [-5.33, 8.2, 25.81], [0.99, 4.13, 25.65], [-1.55, 6.93, 25.56], [-4.14, 5.95, 23.22], [-16.44, 12.16, 22.82], [-0.41, 4.7, 22.82], [-1.63, 6.97, 22.59], [-4.82, 8.4, 21.54], [-17.72, 10.47, 21.29], [-1.4, 5.08, 20.48], [-2.62, 7.44, 20.25], [-6.03, 6.62, 20.04], [1.11, 6.13, 19.92], [-6.83, 6.85, 28.88], [-9.48, 9.68, 29.01], [-13.01, 9.03, 28.65], [-14.21, 11.28, 28.13], [-7.63, 8.98, 27.39], [-10.6, 8.18, 27.25], [-13.8, 9.29, 26.14], [-15.08, 11.56, 25.81], [-8.76, 7.5, 25.65], [-11.3, 10.3, 25.56], [-13.86, 9.3, 23.29], [-6.67, 8.79, 23.23], [-10.18, 8.14, 22.89], [-11.45, 10.38, 22.56], [-14.55, 11.12, 21.51], [-7.93, 7.7, 21.36], [-11.07, 8.38, 20.52], [-12.26, 10.67, 20.09], [-15.87, 10.08, 19.57], [-8.74, 9.53, 19.72], [-17.67, 6.85, 28.88], [-0.81, 2.95, 29.01], [-4.34, 2.3, 28.65], [-5.54, 4.55, 28.13], [-18.47, 8.98, 27.39], [-1.93, 1.45, 27.25], [-5.13, 2.56, 26.14], [-6.41, 4.83, 25.81], [-0.09, 0.77, 25.65], [-2.63, 3.57, 25.56], [-5.18, 2.55, 23.32], [-17.5, 8.78, 23.16], [-1.48, 1.4, 22.88], [-2.76, 3.65, 22.57], [-5.94, 4.39, 21.59], [-18.75, 7.67, 21.28], [-2.43, 1.71, 20.56], [-3.7, 3.94, 20.14], [-7.24, 3.35, 19.64], [-0.09, 2.79, 19.67], [-7.91, 3.49, 28.88], [-10.57, 6.31, 29.01], [-14.09, 5.67, 28.65], [-15.29, 7.92, 28.13], [-8.72, 5.62, 27.39], [-11.69, 4.81, 27.25], [-14.89, 5.92, 26.14], [-16.16, 8.2, 25.81], [-9.84, 4.13, 25.65], [-12.38, 6.93, 25.56], [-14.97, 5.95, 23.2], [-7.81, 5.44, 22.89], [-11.28, 4.72, 22.86], [-12.5, 7.0, 22.57], [-15.64, 8.4, 21.49], [-9.09, 3.74, 21.34], [-12.15, 5.14, 20.51], [-13.42, 7.39, 20.15], [-16.81, 6.63, 19.94], [-9.62, 6.1, 19.97]], "largest_force_eV_per_A": 0.051}, "run_times": ["structure search with the learned potential PET-MAD and D3 (160 atoms): 367 s on 16 vCPUs (AMD EPYC).", "r²SCAN+rVV10 relaxation of a slab in our DFT code, 5 runs (80 to 160 atoms): 103 to 730 s each on 16 vCPUs (AMD EPYC, Intel Xeon).", "r²SCAN+rVV10 single point of a slab in our DFT code, 2 runs (160 atoms): 343 to 398 s each on 60 vCPUs (AMD EPYC, Intel Xeon).", "r²SCAN+rVV10 single point of a slab in our DFT code, 3 runs (80 atoms): 80 to 130 s each on 16 vCPUs (AMD EPYC)."]}